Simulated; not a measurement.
{"formula": "Mn2Co5SiB2", "space_group": "P4/mbm", "property": "magnetocrystalline anisotropy and orbital moments", "method": {"name": "r²SCAN with spin–orbit coupling, in the projected form, by second variation, summed by tetrahedra, without the spins' canting", "program": "dft", "known_error": "On 20 ferromagnetic metals in our tests, given their measured structures and orders, it had the measured easy direction for 16 and the anisotropy constant within a factor of two for 10, but another order can reverse its sign. r²SCAN has no unique form for spins that can tilt. On 60 random magnets with small cells, in the DFT code but with smearing, older PAW data and coarser k-meshes, the spin–orbit part in its multicollinear form, which we trust less, differed from the projected form's by a median of 21%, and had the other sign for 6."}, "notes": ["The anisotropy field is 2K/M, the magnetic hardness is √(K/μ₀M²), and the bound on the energy product is for a coercivity as large as that field.", "The anisotropy is for 0 K, and includes the dipolar energy. We haven't tested the orbital moments against measurements.", "An element's sites are numbered as they come in the structure.", "The remaining notes are on the crystal's structure and ground state.", "r²SCAN puts the magnetic metals Cr, Fe and Co too low in energy beside many of their compounds, so one that has been made can seem unstable, most of all where that element is among its competing phases.", "r²SCAN can give a metal moments that are too large, or that the real one lacks, and can choose the wrong order."], "values": {"anisotropy_constant_MJ_per_m3": 0.66, "anisotropy_energy_meV_per_magnetic_atom": 0.058, "easy_axis": "c", "direction_is_clear_of_the_k_point_error": true, "anisotropy_field_T": 1.5, "magnetic_hardness_parameter": 0.8, "bound_on_the_energy_product_kJ_per_m3": 259, "spin_magnetisation_T": 1.14, "orbital_moments_μB": {"spins along c": {"Mn": 0.012, "Co1": 0.016, "Co2": 0.015}, "spins along a": {"Mn": 0.015, "Co1": 0.019, "Co2": 0.014}}}, "structure": {"cell": {"a": 8.423, "c": 2.777}, "sites": [["Mn", "4g", 0.176, 0.676, 0], ["Co", "2c", 0, 0.5, 0.5], ["Co", "8j", 0.0681, 0.2127, 0.5], ["Si", "2a", 0, 0, 0], ["B", "4g", 0.3758, 0.8758, 0]], "relaxed_in": "r²SCAN", "starting_structure": "a calculated one from the Alexandria database"}, "ground_state": {"method": "r²SCAN", "program": "dft", "energy_above_hull_meV_per_atom": 14, "magnetic_order": "ferromagnetic"}, "notes_on_the_results": {"notes": ["Spin–orbit coupling is added to the collinear state by second variation. In r²SCAN the spin moments within atomic spheres are Mn 3.39, Co1 0.80, Co2 0.70, Si −0.07, B −0.12 μB. The magnetic atoms are taken to be those of Mn, Co1 and Co2.", "The easy axis is c. Spins at right angles to it, along a, cost 0.058 meV per magnetic atom more, so K = 0.66 MJ/m³, to within about 0.02 from the k-points and how they are summed.", "In meV per magnetic atom, the energy along a less that along c is made of +0.045 from spin–orbit coupling in second variation with smearing, −0.003 from removing the smearing and +0.016 from the dipolar fields between the atoms (without a sample's shape). Half the change in each element's spin–orbit energy is Mn +0.025, Co +0.020, Si +0.000, B +0.000. That splits what two elements cause together equally between them, and would add up to the first part if second order were exact.", "Orbital moments are means over a site's atoms, projected on orthogonalised (Löwdin) atomic orbitals, in second variation, and positive where parallel to the atom's spin.", "The dipolar part is summed over the spin density of the run without spin–orbit coupling. It leaves out each atom's field on itself, taking an atom to be all the points that lie nearest to it.", "In its projected form, r²SCAN sees the spin density only along the direction that is being tested, so a tilt of the spins away from that direction has no exchange field. Symmetry lets the spins cant when they lie along some of these directions. The projected form leaves out the energy of that canting, which can exceed the whole anisotropy, and reverse its sign.", "The finest k-mesh has 2,600 points. The directions' energies are summed on it by tetrahedra, which have no smearing but converge more slowly with the k-mesh. The density, the spin and orbital moments and the elements' shares have a Gaussian smearing of 0.1 eV. The PAW data and the cutoff, of 561 eV, are the defaults of the DFT code."]}, "run_times": {"this_property": ["r²SCAN single point (20 atoms, 325 k-points, spin-polarised): 56 s on 8 vCPUs (Intel Xeon).", "NumPy and SciPy, dipolar sum over the spin density: 20 s on 8 vCPUs (Intel Xeon).", "r²SCAN single point with force-theorem magnetic anisotropy, continued from the converged state (20 atoms, 325 k-points, 2,600-point k-mesh for the non-self-consistent bands, spin-polarised): 16 min on 8 vCPUs (Intel Xeon).", "Together these used 2.3 vCPU-hours."]}}